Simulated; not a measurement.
{"material": "amorphous SiO₂/largely crystalline HfO₂ with an oxide layer of 50% Nb and 50% Tl", "family": "dipole layers between amorphous silica and largely crystalline hafnia", "design": {"dopant": "Nb", "codopant": "Tl", "share": 50}, "added_cations_1e14_per_cm2": {"Nb": 3.63, "Tl": 3.63}, "method": "Learned potentials made this structure. NEP89 quenched the two films, and PET-MAD relaxed them, and then, with every mass set to 25 u, melted the middle of the stack at 5000 K, held it at 3200 K for 4.5 ps, cooled it to 1400 K in 9 ps and then to 100 K, and relaxed it. r²SCAN at 500 eV (PAW, Γ point, dipole correction) then relaxed it for up to 12 steps, towards 0.12 eV/Å. Atoms tagged 0 stayed where the potentials put them, and those tagged 2 moved as one body. The undoped stacks' and crystalline oxides' values were calculated beforehand in the DFT code, with the same PAW files. A threshold shift is the vacuum step of a blank, which is the same stack with a layer of HfO₂, less this stack's.", "check_against_measurements": "This method missed its check: for six elements, differences between mean shifts were 0.32 V off, where 0.25 was allowed and predicting no change gives 0.44. That supports a large change's direction, and not its size. The other quantities are unchecked. No measured shift was compared for Nb. No measured shift was compared for Tl.", "limits": "There is no silicon channel, gate metal or fixed charge, and the layer was put at the interface by hand. The potentials have no explicit long-range electrostatics. PET-MAD's energies favour large dipoles more than r²SCAN's do, so it probably exaggerates differences between layers. The slab's free faces can set its gap. The melt's height is fixed by an assumed volume for each oxide, which the added thickness mostly repeats.", "note": "This is one small glass. Its step scatters from glass to glass by 0.6 to 1.2 V, depending on the layer, so only the mean of many is a prediction. A state's shares are as the DFT code divides it among the atoms, and another division would give other shares.", "zero_of_the_shifts": "The blank only adds HfO₂ to HfO₂, which should shift nothing, yet its vacuum step lies 0.26 ± 0.05 V from that of the stack with no layer, for an unknown cause. So the zero of these shifts is unsure by about that much, and those from the blank were mostly more negative than the measured ones.", "threshold_shift_of_all_cells_V": {"mean": -0.577, "standard_error": 0.077, "cells": 125, "mean_from_the_stack_with_no_layer": -0.313}, "r2SCAN": {"vacuum_step_hafnia_less_silica_eV": -1.006, "slab_gap_eV": 3.085, "highest_filled_state_shares": {"O": 0.95, "Si": 0.0, "Hf": 0.05, "Tl": 0.0, "Nb": 0.0}, "lowest_empty_state_shares": {"O": 0.33, "Si": 0.0, "Hf": 0.04, "Tl": 0.01, "Nb": 0.62}, "threshold_shift_V": -0.917, "largest_force_left_eV_per_angstrom": 0.118, "dopants": {"Nb": {"effective_coordination_number": 4.66, "oxygen_bond_angstrom": 1.921, "share_of_its_oxygens_on_Si": 0.11, "share_of_its_oxygens_on_Hf": 0.72}, "Tl": {"effective_coordination_number": 3.75, "oxygen_bond_angstrom": 2.696, "share_of_its_oxygens_on_Si": 0.47, "share_of_its_oxygens_on_Hf": 0.47}}, "Si_O_Si_bridges": 45, "oxygens_on_one_Si": 6, "O_O_bonds": 0}, "structure_from_the_learned_potentials": {"cell_angstrom": [10.5, 10.5, 29.0], "elements": "O O O O O Si O Si O O O O Si O Si O Si O Si O O O O Si O Si Si Si O Si O O O Si O Si Si O Si Si O O Si O O Si O Si O O O O O O O Si Si O O O O Si O O O O O O Si O O Si O O O O Hf O Hf Hf Hf Hf O O O O O O O Hf O O O O O O Hf O Hf Hf O O O O O O Hf O O O O Hf O Hf O O O Hf O Hf O O O O Hf O O O O O Hf Hf Hf O O Hf Hf O O Hf O Hf Hf Hf O O O O O Tl Tl Nb O Tl Nb O O Nb O O O Nb Tl O", "tags": "11101000101010011001111111101001000111111101001000110011101000000100001011211122222121222121112122121111212211212121222222112212221211111211211211111111111111111111", "positions_angstrom": [[3.822, 1.811, 10.17], [2.465, 7.699, 9.638], [5.812, 5.469, 11.196], [7.817, 4.798, 7.773], [7.985, 6.201, 12.248], [1.522, 1.25, 6.022], [5.402, 3.393, 7.516], [4.64, 0.647, 6.153], [7.037, 10.128, 12.632], [2.52, 8.545, 5.202], [4.017, 4.629, 9.544], [1.077, 5.396, 6.503], [4.408, 0.551, 9.29], [9.558, 6.74, 7.734], [8.636, 4.002, 6.617], [9.495, 0.972, 9.007], [2.028, 6.78, 10.866], [3.071, 0.876, 5.908], [10.462, 2.067, 8.375], [3.353, 6.196, 11.61], [1.106, 7.554, 11.943], [7.593, 6.703, 9.58], [3.794, 1.127, 12.861], [0.214, 4.319, 10.34], [10.318, 3.923, 11.858], [0.426, 9.027, 12.187], [6.675, 9.651, 11.115], [1.106, 8.886, 5.919], [7.54, 8.774, 14.827], [4.436, 5.568, 5.521], [0.708, 10.421, 5.459], [0.64, 2.991, 9.53], [4.964, 9.688, 5.52], [10.241, 6.297, 6.315], [1.336, 2.779, 5.416], [8.236, 9.602, 13.628], [4.288, 4.973, 11.086], [8.066, 9.932, 10.349], [3.336, 2.132, 11.719], [9.454, 0.233, 10.436], [1.318, 5.464, 10.271], [9.367, 4.901, 9.751], [2.011, 4.146, 6.049], [0.127, 9.65, 10.7], [1.316, 8.785, 7.546], [4.153, 4.334, 8.001], [1.708, 2.244, 11.982], [5.995, 3.208, 5.992], [0.04, 7.7, 5.537], [4.352, 5.691, 7.142], [9.442, 8.736, 12.883], [9.639, 1.375, 11.602], [7.597, 3.036, 5.886], [9.241, 5.176, 5.647], [3.074, 10.146, 9.16], [0.141, 2.404, 12.398], [6.983, 6.645, 11.099], [9.753, 3.099, 7.358], [6.255, 8.092, 11.235], [5.626, 4.54, 5.127], [3.855, 8.33, 7.441], [4.02, 8.399, 5.811], [4.667, 7.1, 5.075], [5.421, 1.825, 5.388], [1.115, 1.322, 7.567], [5.529, 10.412, 10.274], [2.792, 3.655, 7.402], [5.012, 0.698, 7.737], [2.661, 8.774, 8.463], [3.067, 4.83, 5.007], [3.973, 3.65, 11.973], [8.626, 5.834, 8.702], [1.843, 3.47, 17.676], [6.016, 2.94, 19.968], [2.297, 2.049, 23.992], [4.672, 9.856, 14.763], [4.04, 9.91, 19.626], [7.384, 5.612, 17.916], [7.547, 8.446, 23.565], [2.295, 5.86, 22.47], [0.546, 8.447, 23.568], [0.547, 3.196, 23.567], [7.547, 6.973, 22.177], [7.812, 3.617, 15.304], [0.546, 9.698, 21.983], [9.3, 3.205, 20.008], [0.547, 1.725, 22.177], [5.798, 7.301, 23.991], [0.547, 4.448, 21.984], [5.554, 6.879, 18.402], [9.294, 9.74, 23.938], [4.709, 5.004, 18.094], [0.574, 0.768, 18.498], [1.443, 8.1, 19.217], [9.295, 2.049, 23.991], [7.59, 3.019, 18.084], [4.047, 8.446, 23.568], [7.545, 1.724, 22.177], [2.336, 1.426, 17.707], [5.796, 5.86, 22.469], [2.122, 8.903, 15.36], [7.217, 8.087, 18.74], [5.812, 5.566, 20.312], [3.922, 2.064, 18.907], [2.296, 7.3, 23.993], [9.313, 0.442, 20.356], [5.795, 0.611, 22.466], [9.296, 7.299, 23.992], [5.817, 0.228, 20.287], [4.428, 8.039, 19.497], [4.044, 4.446, 21.986], [0.614, 9.705, 19.92], [7.546, 9.697, 21.981], [9.062, 7.045, 18.551], [4.044, 9.696, 21.984], [2.34, 0.234, 20.404], [2.294, 9.741, 23.941], [2.296, 0.611, 22.468], [0.547, 6.974, 22.178], [9.296, 0.611, 22.466], [5.796, 2.05, 23.992], [5.796, 4.492, 23.943], [1.39, 9.993, 13.0], [7.262, 0.912, 15.899], [7.546, 3.196, 23.568], [4.046, 1.724, 22.178], [2.511, 5.183, 20.001], [4.046, 6.973, 22.181], [7.544, 4.447, 21.984], [2.293, 4.491, 23.944], [7.709, 4.355, 19.85], [9.296, 5.86, 22.468], [7.675, 9.657, 19.928], [9.821, 2.046, 16.71], [9.386, 8.524, 19.882], [1.618, 8.293, 17.148], [4.349, 4.126, 19.868], [9.296, 4.489, 23.94], [10.148, 8.049, 17.157], [9.296, 1.806, 18.708], [5.797, 9.742, 23.94], [2.835, 10.494, 14.33], [6.067, 9.611, 16.016], [4.046, 3.196, 23.568], [10.286, 2.551, 13.964], [8.896, 5.914, 20.261], [2.436, 1.388, 15.73], [9.071, 0.362, 14.162], [2.326, 6.403, 17.041], [4.075, 7.069, 14.487], [9.184, 6.473, 14.329], [5.978, 1.728, 18.372], [2.764, 9.951, 17.899], [7.448, 3.79, 12.493], [1.649, 5.197, 18.306], [10.373, 5.463, 18.158], [5.385, 7.852, 16.698], [6.517, 4.285, 16.565], [5.414, 2.736, 16.833], [5.273, 0.026, 17.785], [7.671, 0.578, 18.5], [8.744, 1.876, 15.274], [2.16, 3.728, 14.83], [5.677, 5.267, 15.383]]}, "structure_after_r2SCAN": {"cell_angstrom": [10.5, 10.5, 29.0], "elements": "O O O O O Si O Si O O O O Si O Si O Si O Si O O O O Si O Si Si Si O Si O O O Si O Si Si O Si Si O O Si O O Si O Si O O O O O O O Si Si O O O O Si O O O O O O Si O O Si O O O O Hf O Hf Hf Hf Hf O O O O O O O Hf O O O O O O Hf O Hf Hf O O O O O O Hf O O O O Hf O Hf O O O Hf O Hf O O O O Hf O O O O O Hf Hf Hf O O Hf Hf O O Hf O Hf Hf Hf O O O O O Tl Tl Nb O Tl Nb O O Nb O O O Nb Tl O", "tags": "11101000101010011001111111101001000111111101001000110011101000000100001011211122222121222121112122121111212211212121222222112212221211111211211211111111111111111111", "positions_angstrom": [[3.989, 1.768, 10.172], [2.493, 7.628, 9.578], [5.907, 5.412, 11.21], [7.817, 4.798, 7.773], [8.088, 6.129, 12.255], [1.522, 1.25, 6.022], [5.402, 3.393, 7.516], [4.64, 0.647, 6.153], [7.233, 10.126, 12.588], [2.52, 8.545, 5.202], [4.075, 4.6, 9.549], [1.077, 5.396, 6.503], [4.502, 0.485, 9.299], [9.558, 6.74, 7.734], [8.636, 4.002, 6.617], [9.517, 0.952, 9.007], [2.127, 6.718, 10.835], [3.071, 0.876, 5.908], [10.462, 2.067, 8.375], [3.468, 6.182, 11.578], [1.232, 7.502, 11.912], [7.61, 6.693, 9.597], [3.968, 1.085, 12.837], [0.246, 4.294, 10.351], [10.376, 3.817, 11.852], [0.625, 9.001, 12.131], [6.822, 9.588, 11.098], [1.106, 8.886, 5.919], [7.806, 8.645, 14.707], [4.436, 5.568, 5.521], [0.708, 10.421, 5.459], [0.655, 2.979, 9.514], [4.964, 9.688, 5.52], [10.241, 6.297, 6.315], [1.336, 2.779, 5.416], [8.449, 9.545, 13.534], [4.381, 4.936, 11.086], [8.23, 9.787, 10.326], [3.473, 2.085, 11.705], [9.588, 0.151, 10.405], [1.41, 5.378, 10.312], [9.431, 4.932, 9.743], [2.011, 4.146, 6.049], [0.337, 9.641, 10.637], [1.316, 8.785, 7.546], [4.153, 4.334, 8.001], [1.845, 2.169, 11.879], [5.995, 3.208, 5.992], [0.04, 7.7, 5.537], [4.352, 5.691, 7.142], [9.618, 8.694, 12.747], [9.767, 1.274, 11.591], [7.597, 3.036, 5.886], [9.241, 5.176, 5.647], [3.143, 10.102, 9.21], [0.296, 2.304, 12.352], [7.065, 6.594, 11.137], [9.753, 3.099, 7.358], [6.362, 8.05, 11.321], [5.626, 4.54, 5.127], [3.855, 8.33, 7.441], [4.02, 8.399, 5.811], [4.667, 7.1, 5.075], [5.421, 1.825, 5.388], [1.115, 1.322, 7.567], [5.674, 10.327, 10.224], [2.792, 3.655, 7.402], [5.012, 0.698, 7.737], [2.661, 8.774, 8.463], [3.067, 4.83, 5.007], [4.069, 3.615, 11.974], [8.626, 5.834, 8.702], [2.474, 3.303, 17.66], [6.661, 2.711, 19.975], [2.942, 1.817, 24.008], [5.021, 9.758, 14.757], [4.653, 9.698, 19.632], [7.997, 5.424, 17.932], [8.192, 8.214, 23.581], [2.94, 5.628, 22.486], [1.191, 8.215, 23.584], [1.192, 2.964, 23.583], [8.192, 6.741, 22.193], [8.262, 3.4, 15.337], [1.191, 9.466, 21.999], [9.915, 2.994, 19.999], [1.192, 1.493, 22.194], [6.442, 7.069, 24.007], [1.192, 4.216, 22.001], [6.168, 6.707, 18.43], [9.939, 9.508, 23.954], [5.369, 4.787, 18.093], [1.205, 0.598, 18.534], [2.067, 7.935, 19.204], [9.94, 1.817, 24.007], [8.19, 2.828, 18.058], [4.692, 8.214, 23.584], [8.19, 1.492, 22.193], [2.937, 1.245, 17.714], [6.441, 5.628, 22.485], [2.558, 8.706, 15.301], [7.819, 7.886, 18.779], [6.438, 5.342, 20.322], [4.538, 1.886, 18.932], [2.941, 7.068, 24.01], [9.938, 0.238, 20.369], [6.44, 0.379, 22.483], [9.941, 7.067, 24.009], [6.439, 0.002, 20.303], [5.02, 7.819, 19.522], [4.689, 4.214, 22.002], [1.226, 9.515, 19.946], [8.191, 9.465, 21.997], [9.675, 6.841, 18.582], [4.689, 9.464, 22.0], [2.97, 0.025, 20.413], [2.939, 9.509, 23.958], [2.94, 0.379, 22.484], [1.192, 6.742, 22.194], [9.941, 0.379, 22.482], [6.441, 1.818, 24.008], [6.44, 4.26, 23.96], [1.612, 9.899, 12.996], [7.676, 0.71, 16.028], [8.191, 2.964, 23.584], [4.691, 1.492, 22.194], [3.179, 4.976, 19.984], [4.691, 6.74, 22.197], [8.189, 4.215, 22.0], [2.938, 4.259, 23.96], [8.334, 4.144, 19.855], [9.941, 5.628, 22.484], [8.292, 9.458, 19.949], [10.361, 1.769, 16.686], [10.006, 8.323, 19.896], [2.181, 8.133, 17.133], [4.984, 3.889, 19.896], [9.941, 4.257, 23.957], [10.721, 7.879, 17.189], [9.908, 1.592, 18.707], [6.442, 9.51, 23.957], [3.158, 10.345, 14.297], [6.433, 9.46, 15.992], [4.691, 2.963, 23.585], [10.571, 2.397, 13.943], [9.527, 5.697, 20.274], [2.845, 1.198, 15.736], [9.316, 0.251, 14.112], [2.974, 6.27, 17.031], [4.537, 6.84, 14.54], [9.394, 6.424, 14.254], [6.6, 1.523, 18.357], [3.387, 9.776, 17.864], [7.502, 3.712, 12.634], [2.318, 5.036, 18.29], [11.043, 5.296, 18.185], [5.899, 7.674, 16.726], [6.99, 4.138, 16.632], [5.96, 2.533, 16.846], [5.84, -0.182, 17.84], [8.291, 0.373, 18.525], [9.146, 1.693, 15.341], [2.262, 3.53, 14.863], [6.285, 5.125, 15.367]]}, "run_times": ["melt and quench of 2 cells with the learned potential PET-MAD, 64 runs (164 atoms): 2,164 to 11,485 s each on 4 vCPUs (AMD EPYC, Intel Xeon).", "r²SCAN relaxation, 126 runs (164 atoms): 118 to 1,470 s each on 16 vCPUs (AMD EPYC, Intel Xeon).", "HSE06 single point, 4 runs (164 atoms): 446 to 1,003 s each on 16 vCPUs (AMD EPYC, Intel Xeon)."]}